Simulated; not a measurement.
{"formula": "CuMnCr4Se8", "space_group": "F-43m", "property": "lattice thermal conductivity", "of": {"temperature_K": 600}, "method": {"name": "the phonons' Boltzmann equation with three-phonon, four-phonon and isotope scattering but none by electrons or spins, and wave-like tunnelling between branches, on forces from r²SCAN", "program": "The DFT code, phono3py 4.13 and FourPhonon 1.3, with our own scripts for the force constants", "known_error": "In our test on six metals, against the lattice's part in published calculations that have the electrons' scattering, three came within 15% and three were about 2 to 4 times too high, and four carbides and nitrides that we checked for their high values were 4 to 9 times too high."}, "notes": ["The crystal is taken as perfectly ordered, and any mixing of its elements on one kind of site, as in a solid solution, would usually lower the conductivity, and greatly if their masses differ widely.", "The conductivity is a mean over directions, for the perfect lattice as it is at 0 K, whether or not that survives to this temperature.", "The force constants were fitted to the forces in 56 randomly displaced supercells, without the long-range forces of Born charges, which need a gap.", "The forces are those of the ferromagnetic state that was calculated, at 0 K. Heat that the spins carry is left out, and so is their scattering of phonons. That scattering would lower the lattice's part, above all where the spins are disordered.", "In r²SCAN the crystal has no gap, or one of under 0.1 eV. Heat that electrons carry, which is most of a good metal's, is left out, and so is their scattering of phonons. In our test, InAs, InSb and black phosphorus, whose calculated gaps are under 0.1 eV, came within 13% of their measured conductivities. Cu, TiC and θ-TaN came within 15% of the lattice's part in published calculations that have that scattering, but W was 4 times as high. Al was about 2 to 3.5 times as high as published even without it. TiN, HfN, TaC and NbC, which were checked for their high values, were 4 to 9 times as high as published lattice parts.", "The strongest bonds set the cubic forces' share, which says little of a loosely held atom.", "The carriers' medians are weighted by the heat that each mode carries, and that of the free path needn't be the product of the other two. These medians follow whichever modes still carry the heat, so more scattering can raise them.", "Branches are counted from the lowest at each wavevector.", "The phonons' mesh has 729 wavevectors, and a listed mode's share of the heat is that of all its equivalent wavevectors together. The modes nearest Γ also stand for the longer waves that the mesh misses, so their shares, and those of the lowest frequencies, depend on the mesh.", "Tunnelling between branches is in the conductivity, and is left out of the shares of the heat and of the medians.", "An element's sites are numbered in the order in which the structure lists them.", "The heat capacity and the diffusivity too are the vibrations' alone.", "The supercells' electrons are smeared by 0.2 eV, which weakens any anomaly that comes from the Fermi surface.", "Wavevectors q are in the reciprocal axes of the conventional cell.", "The remaining notes are on the crystal's structure and ground state.", "Without a U, r²SCAN can turn an insulating sulfide or selenide with moments into a metal, as r²SCAN did GaV₄S₈ in our tests, though most such metals had no gap in HSE06 either.", "r²SCAN can give a metal moments that are too large, or that the real one lacks, and can choose the wrong order."], "caution": "Some of these results are doubtful; see the notes after them.", "structure": {"cell": {"a": 10.514}, "sites": [["Cu", "4a", 0, 0, 0], ["Mn", "4c", 0.25, 0.25, 0.25], ["Cr", "16e", 0.6271, 0.6271, 0.6271], ["Se", "16e", 0.3851, 0.3851, 0.3851], ["Se", "16e", 0.8675, 0.8675, 0.8675]], "relaxed_in": "r²SCAN", "starting_structure": "a guess, made by putting other elements into another crystal's structure, and relaxing or resizing it with learned potentials"}, "values": {"conductivity_W_per_m_K": 4.4, "isotopically_pure_conductivity_W_per_m_K": 4.5, "conductivity_in_100_nm_grains_W_per_m_K": 2.7, "frequency_below_which_heat_is_carried_in_100_nm_grains_cm-1": {"50%": 53, "90%": 113}, "percent_of_heat_by_the_lowest_three_branches_in_100_nm_grains": 78, "lattice_thermal_diffusivity_mm2_per_s": 2.3, "isochoric_heat_capacity_MJ_per_m3_K": 1.96, "heat_carriers": {"median_free_path_nm": 56, "median_speed_km_per_s": 2.2, "median_lifetime_ps": 15, "percent_of_heat_capacity_that_carries_half_the_heat": 0.75}, "frequency_below_which_heat_is_carried_cm-1": {"50%": 42, "90%": 91}, "percent_of_heat_by_frequency_cm-1": {"0 to 20": 17, "20 to 40": 31, "40 to 60": 26, "60 to 80": 13, "80 to 100": 5, "100 to 120": 3, "over 120": 5}, "percent_of_heat_by_branch": {"1": 28, "2": 36, "3": 23, "4": 2, "5": 2, "6": 1, "7 to 42": 9}, "modes_that_carry_the_most_heat": [{"branch": 3, "at": "q = (1/9, 1/9, 1/9)", "equivalent_wavevectors": 8, "frequency_cm-1": 28, "speed_km_per_s": 4.6, "lifetime_ps": 45, "percent_of_heat": 6.3}, {"branch": 1, "at": "q = (1/9, 1/9, 1/9)", "equivalent_wavevectors": 8, "frequency_cm-1": 13, "speed_km_per_s": 2.2, "lifetime_ps": 140, "percent_of_heat": 4.4}, {"branch": 2, "at": "q = (1/9, 1/9, 1/9)", "equivalent_wavevectors": 8, "frequency_cm-1": 13, "speed_km_per_s": 2.2, "lifetime_ps": 140, "percent_of_heat": 4.4}, {"branch": 1, "at": "q = (2/9, 0, 0)", "equivalent_wavevectors": 6, "frequency_cm-1": 17, "speed_km_per_s": 2.3, "lifetime_ps": 160, "percent_of_heat": 4.2}, {"branch": 2, "at": "q = (2/9, 0, 0)", "equivalent_wavevectors": 6, "frequency_cm-1": 17, "speed_km_per_s": 2.3, "lifetime_ps": 160, "percent_of_heat": 4.2}, {"branch": 2, "at": "q = (1/3, 1/9, 1/9)", "equivalent_wavevectors": 24, "frequency_cm-1": 27, "speed_km_per_s": 2.2, "lifetime_ps": 61, "percent_of_heat": 4.1}, {"branch": 3, "at": "q = (1/3, 1/9, 1/9)", "equivalent_wavevectors": 24, "frequency_cm-1": 52, "speed_km_per_s": 4.1, "lifetime_ps": 15, "percent_of_heat": 3.7}, {"branch": 1, "at": "q = (1/3, 1/9, 1/9)", "equivalent_wavevectors": 24, "frequency_cm-1": 27, "speed_km_per_s": 2.3, "lifetime_ps": 40, "percent_of_heat": 3.1}], "heat_capacity_weighted_anharmonic_linewidth_percent_of_frequency": 1.8, "cubic_forces_at_classical_thermal_displacements_percent_of_harmonic": 26, "four_phonon_percent_of_heat_carrying_phonons_scattering": 12, "tunnelling_percent_of_conductivity": 5}, "ground_state": {"method": "r²SCAN", "program": "dft", "energy_above_hull_meV_per_atom": 1, "magnetic_order": "ferromagnetic"}, "notes_on_the_results": {"notes": ["Its phonons live so long that scattering by electrons, which is left out, may well dominate. So the conductivity may be several times too high, and fall too fast with temperature.", "The conductivity would be 14% higher without four-phonon scattering, and 1% lower in the relaxation-time approximation.", "Our own correction for the longest sound waves, which phono3py's mesh samples poorly, gives 12% of the conductivity.", "The grains' walls are taken to scatter every phonon. The conductivity in grains includes 0.23 W/(m K) of tunnelling, which was calculated again with the walls' scattering added to the modes' widths.", "Tunnelling isn't calculated again for the mean values without four-phonon scattering and with one isotope of each element, but is held at 0.23 W/(m K).", "By the fitted force constants, the lowest optical mode at Γ is 95 cm⁻¹, with 73% of its kinetic energy on Se (39% on Se1 and 34% on Se2) and 27% on Cr; and the lowest mode of the waves that double the cell, at L, is 50 cm⁻¹, moving the atoms mostly across the wavevector, with 69% of its kinetic energy on Se (36% on Se1 and 33% on Se2) and 23% on Cr. A mode can be low because its atoms are heavy, so these shares needn't show which atom is held most loosely.", "A separate calculation of its harmonic spectrum, by frozen waves, found no imaginary mode at its own wavevectors.", "The remaining notes are on the crystal's structure and ground state.", "The Mn ions lie on a symmetry axis and, by a rough count from the net moment, may have their d level partly filled, and no run started from a Jahn–Teller distortion that alternates from ion to ion. So r²SCAN could have missed a gap that needs such a distortion, or an order of the orbitals or charges.", "The ground state's Fermi level lies about 0.5 eV below a gap of about 0.5 eV, with 1 hole between them for every 14 atoms."]}, "run_times": {"this_property": ["Drawing of randomly displaced supercells: 1 s on 4 vCPUs (AMD EPYC).", "r²SCAN single point, 60 runs (spin-polarised): from 61 s (56 atoms, 32 k-points) to 3.6 min (70 atoms, 30 k-points) on 16 vCPUs (AMD EPYC), summing to 1.9 h.", "phono3py and FourPhonon, phonon Boltzmann transport with three-phonon scattering and randomly sampled four-phonon processes, after a fit of force constants to given forces (14 atoms, 729 three-phonon q-points): 80 s on 16 vCPUs (Intel Xeon).", "Together these used 31 vCPU-hours."]}}